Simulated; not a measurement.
{"formula": "BaNi9As5", "space_group": "P6_3/mmc", "property": "dilute substitutional solute", "of": {"solute": "Si"}, "method": {"name": "r²SCAN supercell, relaxed in a fixed cell and corrected for its strain", "program": "dft", "known_error": "In pure non-magnetic metals, plain r²SCAN missed 22 measured heats of solution by 0.13 eV on average and up to 0.5, 32 changes of volume by 0.6 Å³ and up to 3.8, with transition metals' the worst, and 18 bindings with a vacancy by 0.07 eV and up to 0.2, and all three heats at saturation were 0.3 to 0.7 eV too high; no compound was checked."}, "notes": ["One atom of Si took the place of one of As or Ni or Ba in a supercell of 90 atoms that repeats every 11.2 Å, and the atoms were relaxed in the fixed cell. Each of five unlike sites was calculated.", "An element's sites are numbered in the order in which the structure lists them."], "caution": "Some of these results are doubtful; see the notes after them.", "values": {"replaces": "As", "site": ["As", "4f", "1/3", "2/3", 0.0603], "heat_of_solution_from_its_element_eV": -1.49, "chemical_potential_of_the_replaced_atom_for_that_heat_from_its_element_eV": -1.15, "heat_of_solution_at_saturation_eV": 0.12, "change_of_volume_Å3_per_solute_atom": -2.6}, "structure": {"cell": {"a": 6.7, "c": 11.204}, "sites": [["Ba", "2a", 0, 0, 0], ["Ni", "6h", 0.2089, 0.4178, 0.25], ["Ni", "12k", 0.4645, 0.929, 0.6069], ["As", "4f", "1/3", "2/3", 0.0603], ["As", "6h", 0.8272, 0.6544, 0.25]], "relaxed_in": "r²SCAN", "starting_structure": "a calculated one from the Materials Project"}, "ground_state": {"method": "r²SCAN", "program": "dft", "energy_above_hull_meV_per_atom": 0, "magnetic_order": "none"}, "notes_on_the_results": {"notes": ["Its heat of solution on As1 is −1.49 eV, counted from Si (space group Fd-3m), so dissolving it gives off heat. That is for the growth of the host that favours the solute most, with a chemical potential, counted from the element at 0 K, of −1.15 eV for As, in equilibrium with elemental Ni and solid Ba₅As₄ (structure by analogy). The heat would be −1.31 eV on As2, 0.39 eV on Ni2, 0.88 eV on Ni1 and 1.06 eV on Ba, in the growth that favours each. So those differences needn't be site preferences. The Si prefers the site of As1 to that of Ni2 by 2.29 eV where the host is grown poorest in As, the site of As1 to that of Ni2 by 0.95 eV where it is poorest in Ni, and the site of As1 to that of Ni2 by 1.81 eV where it is poorest in Ba. At saturation the heat on As1 is 0.12 eV, with chemical potentials, counted from the elements at 0 K, of −1.26 eV for Si and −0.80 eV for As, in equilibrium with solid Ni₂Si from the Materials Project, solid Ni₃Si from the Materials Project and solid BaNi₂As₂ from the Materials Project. The higher the heat at saturation, the less dissolves.", "With the Si on As1, relaxing moves the nearest atoms: 9 Ni by 0.04 Å inwards on average. The Si ends 0.03 Å off the site, and as nearest neighbours has 9 Ni at 2.39 to 2.47 Å. By the cell's stress and the host's bulk modulus, each atom of Si would shrink the crystal by 2.6 Å³, or 18% of a mean atom's volume. This state has no moments, and no run started with one on the solute.", "On As2 the Si would change the volume by −2.6 Å³, and has 6 Ni at 2.22 to 2.29 Å. On Ni2 it would change the volume by +3.1 Å³, and has 5 Ni at 2.29 to 2.49 Å and 4 As at 2.51 to 2.69 Å. On Ni1 it would change the volume by +5.0 Å³, and has 6 Ni at 2.34 to 2.47 Å and 4 As at 2.41 to 2.66 Å. On Ba it would change the volume by −0.5 Å³, ends 1.55 Å off the site, and has 5 Ni at 2.44 to 2.69 Å and 1 As at 2.56 Å.", "No site between the atoms was calculated. Each cell was relaxed again after the Si had been pushed 0.3 Å off its place, so that no symmetry could hold it. That lowered the cell's energy by 1.98 eV for the lone Si on Ba, and the results above are for that form. A lower form may still have been missed. Zero-point motion and the entropy of vibrations are left out."]}, "run_times": {"this_property": ["Choice of a supercell: 1 s on 16 vCPUs (Intel Xeon).", "r²SCAN single point, 15 runs: from 36 s (30 atoms, 375 k-points) to 18 min (90 atoms, 5×5×5 k-mesh) on 16 vCPUs, summing to 80 min.", "r²SCAN relaxation in a fixed cell, 16 runs (90 atoms, 3×3×3 k-mesh): from 56 s (4 steps) to 9.8 min (6 steps) on 16 vCPUs (Intel Xeon), summing to 75 min.", "Together these used 41 vCPU-hours.", "Its runs, timed or not, include those on the perfect crystal, but not any shared ones behind its elements' energies and its competing phases."]}}